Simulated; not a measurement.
{"formula": "Sr8Fe8O23", "space_group": "I4/mmm", "property": "magnetic moments under pressure", "method": {"name": "r²SCAN+U (U = 2.5 eV on Fe), from cells of slightly less and more volume with the shape and atoms relaxed, at 0 K", "program": "dft", "known_error": "In our tests of r²SCAN on three strongly magnetic metals, the net moment's fall with pressure was within 12% of the measured one in two of them, but three times too small in YFe₂, and in 29 crystals whose d ln m/d ln V was 1 or more, another meta-GGA found no magnetic order in half, and typically differed by a factor of two in the rest."}, "notes": ["The remaining notes are on the crystal's structure and ground state.", "r²SCAN+U can choose the wrong magnetic order, or give one to a crystal that really has none."], "caution": "The crystal's structure or ground state is in some doubt; see the notes after the results.", "values": {"log_moment_slope_with_log_volume": 0.21, "hydrostatic_bulk_modulus_GPa": 156}, "structure": {"cell": {"a": 10.93, "c": 7.701}, "sites": [["Sr", "8i", 0.2516, 0, 0], ["Sr", "8j", 0.2416, 0.5, 0], ["Fe", "4d", 0, 0.5, 0.25], ["Fe", "4e", 0, 0, 0.2453], ["Fe", "8f", 0.25, 0.25, 0.25], ["O", "2a", 0, 0, 0], ["O", "4c", 0, 0.5, 0], ["O", "8h", 0.2382, 0.2382, 0], ["O", "16k", 0.1241, 0.6241, 0.25], ["O", "16m", 0.119, 0.119, 0.2791]], "relaxed_in": "r²SCAN+U (U = 2.5 eV on Fe)", "starting_structure": "a measured one from the Crystallography Open Database"}, "ground_state": {"method": "r²SCAN+U", "program": "dft", "energy_above_hull_meV_per_atom": 2, "magnetic_order": "ferrimagnetic", "kind_of_order_is_decided_in_this_method": false}, "notes_on_the_results": {"notes": ["With 2% less and more volume (steps of 0.02 in ln V), and the shape and atoms relaxed, in the same magnetic order, the pressure changes by +3.26 and −2.97 GPa, which is a bulk modulus of 156 GPa. Each 1% of volume changes a by 0.31% and c by 0.37%.", "The integral of the spin density's size, which is 0.87 μB per atom, changes by −0.41% when squeezed and by +0.42% when stretched, so d ln m/d ln V is 0.21. The net moment doesn't change.", "The remaining notes are on the crystal's structure and ground state.", "The magnetic order is undecided, since the states that were compared may fill their orbitals differently.", "The Fe ions lie on a symmetry axis and, by a rough count from the net moment, may have their d level partly filled, and no run started from a Jahn–Teller distortion that alternates from ion to ion. So r²SCAN+U could have missed a gap that needs such a distortion, or an order of the orbitals or charges.", "In its magnetic order, a distortion shifts atoms by up to 0.02 Å, which is averaged out in the structure that is given.", "The crystal comes out as a metal with its U, which suits insulators: a U favours moments, and an order of charges or orbitals that would open a gap can be missed."]}, "run_times": {"this_property": ["r²SCAN+U relaxation in a fixed cell, 5 runs (39 atoms, 256 k-points, spin-polarised): from 2.2 min (2 steps) to 4.8 min (6 steps) on 16 vCPUs (AMD EPYC), summing to 20 min."]}}